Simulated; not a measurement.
{"formula": "Ba2GaGe", "space_group": "P2_1/m", "property": "magnetic ground state among collinear orders", "method": {"name": "r²SCAN", "program": "dft", "known_error": "On metals with no moment on V to Ni or in an f shell in our tests, it told rightly whether a magnet has a net moment or is an antiferromagnet in 4 of 7, gave moments to 7 of 18 that have no magnetic order, and made weak magnets' moments several times too large. Its competing phases and elements may have used any of our builds. Put on one zero, their energies agreed within 0.13 meV per atom in nine of ten, but about one magnetic run in fifty ended in another state."}, "notes": ["The moments are spins alone, and a site's is that within a sphere whose radius is about 0.4 of its atom's shortest bond."], "caution": "Some of these results are doubtful; see the notes after them.", "values": {"magnetic_order": "antiferromagnetic", "kind_of_order_is_decided_in_this_method": true, "net_moment_μB_per_formula_unit": 0.0, "site_moments_μB": {"Ga": [0.12, -0.12]}, "list_of_orders": [{"order": "the ground state's order", "energy_meV_per_magnetic_atom": -11.6}, {"order": "parallel spins", "energy_meV_per_magnetic_atom": 0}, {"order": "no moments", "energy_meV_per_magnetic_atom": 38}]}, "structure": {"cell": {"a": 6.769, "b": 4.377, "c": 9.774, "beta": 108.28}, "sites": [["Ba", "2e", 0.2052, 0.25, 0.4304], ["Ba", "2e", 0.7105, 0.25, 0.9305], ["Ga", "2e", 0.66, 0.25, 0.2789], ["Ge", "2e", 0.157, 0.25, 0.7822]], "relaxed_in": "r²SCAN", "starting_structure": "a calculated one from the Alexandria database"}, "ground_state": {"method": "r²SCAN", "program": "dft", "energy_above_hull_meV_per_atom": 32}, "notes_on_the_results": {"notes": ["By their coarse meshes of k-points, the list's energies can be several meV off.", "Spins are parallel out to 4.38 Å, and opposed in all of the Ga–Ga pairs at 5.64 Å and in all at 5.67 Å. The spins form alternating (001) layers, 4.1 to 5.2 Å apart. Only some starts reach its moments, and DFT often gives such a metal moments that the real one lacks, so this one's may not be real.", "This is the lowest state found from seven collinear starts. The list's distances and energies, per Ga, are from rougher runs with fewer k-points, on the structure relaxed from parallel spins. With the full k-points, and relaxed only where that promised a gain, this state lies 13.2 meV per Ga below parallel spins. Relaxing this order promised next to no gain, so its structure is the one to which the parallel start relaxed."]}}